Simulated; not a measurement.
{"formula": "K4OBr2", "space_group": "I4/mmm", "property": "refractive index and optical absorption", "method": {"name": "r²SCAN+rVV10 by independent particles, moved to HSE06's gap, without excitons, local fields, phonons or spin–orbit coupling", "program": "dft", "known_error": "In our tests on 54 crystals with direct gaps over 1.2 eV, it missed the refractive index measured below the gap by 3% on average, while Abbe numbers were about a quarter too high, and absorption near the edge was often only half the measured."}, "notes": ["The onsets share the error of HSE06's gap. In our tests on 150 semiconductors to which it gave 1 to 4 eV, HSE06 missed the measured gap by 0.3 eV on average, and was up to about 1 eV too narrow in ionic ones.", "The remaining notes are on the crystal's structure and ground state.", "The gap in r²SCAN+rVV10 is typically 20 to 30% too narrow, by our tests."], "values": {"refractive_index_at_long_wavelengths": 1.61, "electronic_permittivity": 2.6, "refractive_index_at_589_nm": 1.66, "refractive_index_at_589_nm_by_polarisation": {"across c": 1.66, "along c": 1.67}, "birefringence_at_long_wavelengths": 0.018, "birefringence_at_589_nm": 0.009, "abbe_number": null, "onset_of_direct_absorption_at_1_per_μm_eV": 2.69, "onset_above_band_gap_eV": 0.49, "onset_of_direct_absorption_at_10_per_μm_eV": 5.87, "direct_absorption_at_589_nm_per_μm": 0, "efficiency_of_an_ideal_solar_cell_0.5_μm_thick_by_direct_absorption_percent": 11.5}, "structure": {"cell": {"a": 5.092, "c": 16.386}, "sites": [["K", "4c", 0, 0.5, 0], ["K", "4e", 0, 0, 0.1551], ["O", "2a", 0, 0, 0], ["Br", "4e", 0, 0, 0.356]], "relaxed_in": "r²SCAN+rVV10", "starting_structure": "a measured one from the Crystallography Open Database"}, "ground_state": {"method": "r²SCAN+rVV10", "program": "dft", "energy_above_hull_meV_per_atom": 2, "magnetic_order": "none"}, "notes_on_the_results": {"notes": ["Every transition is moved up by 0.90 eV, which makes the least direct gap 2.20 eV, as in HSE06. That is also its band gap.", "The transition across r²SCAN+rVV10's least direct gap, at Γ, is weak: its Kane energy 2|p|²/m is 0.24 eV, as a mean over polarisations (0.36 across c and 0.00 along c). That is summed over the 2 transitions within about 0.03 eV of the lowest. No transition at that point up to 3.0 eV higher has a mean Kane energy of 1 eV.", "Direct absorption that is under 1 per μm, but can still matter in a thick piece, begins at the least direct gap of 2.20 eV.", "Some polarisation reaches 1 per μm at 2.29 eV, and at 2.72 eV all of them do, a spread of 0.42 eV. By axis, it is first reached at 2.29 eV across c and 2.72 eV along c.", "Up to 9 eV, the mean ε₂, smoothed, has peaks of 1.7 at 7.0 eV and 3.4 at 8.4 eV.", "The mean index rises by 0.0223 from 656 to 486 nm, for an Abbe number of 29.6, which doesn't count, since the crystal absorbs at or near those wavelengths.", "Sunlight (AM1.5G) offers 10.6 mA/cm² above the band gap of 2.20 eV, of which a film 500 nm thick on a mirror, with no reflection at its front, absorbs 6.6. With only the radiative loss of a perfect absorber with that gap, a film's efficiency would be 11.5%."]}, "run_times": {"this_property": ["HSE06 single point with band energies (7 atoms, 64 k-points, bands at 1 k-point): 11 s on 16 vCPUs (AMD EPYC).", "r²SCAN+rVV10 single point with independent-particle optics, 2 runs (7 atoms, 72 k-points): 15 s (1 k-point for the optics, 12 empty bands) and 43 s (38 empty bands) on 4 vCPUs (AMD EPYC).", "Together these used 6.8 vCPU-minutes."]}}